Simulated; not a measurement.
{"formula": "Cs3SnPSe7", "space_group": "P-1", "property": "orbital make-up of the electronic states", "method": {"name": "r²SCAN+rVV10, with Löwdin's projections of the states", "program": "our DFT code", "known_error": "In our tests on 61 crystals, our DFT code and VASP agreed within 0.05 eV on a centre and 1 point on a share nine times in ten, but another choice of orbitals often changes a share by 10 to 60% of itself, and typically moves a centre by 0.1 eV, or by 0.3 for an early metal's d and 0.7 for a metal's p."}, "notes": ["Our DFT code projects the states on free atoms' orbitals, made orthogonal by Löwdin's method, and our own script averages over energy, so counts and shares are approximate.", "A shell's centre is the mean energy of the middle 80% of its filled states, over all its element's atoms, and its marks are the means around their 10% and 90% points. Its count includes its share of the bonds, so a formally empty shell has one too.", "Energies are from the valence-band top, and states are counted down to −17 eV. A shell may have gaps between its marks, so its centre is a mean and needn't be a level. Weight in a distant band can pull a mark far out, and the centre too.", "The shares of the highest filled and the lowest empty state are means over any states that are degenerate with them. Those within 0.3 eV can differ, since a flatter band nearby can outweigh that state.", "The rest of the states lies in shells that aren't named, such as most elements' outer s, or in no orbital, as between the atoms. Most metals' empty p shells aren't projected on, so their neighbours' counts and shares take in part of that weight.", "The empty d shell of Cs isn't projected on, so the other atoms' shares take in part of that weight.", "These states are calculated without spin–orbit coupling, which would split Cs 5p, Se 4p and Sn 5p.", "The remaining notes are on the crystal's structure and ground state.", "The gap in r²SCAN+rVV10 is typically 20 to 30% too narrow, by our tests."], "values": {"filled_shells": {"Cs 5p": {"electrons_per_atom": 6.0, "centre_eV": -7.71, "lower_mark_eV": -7.9, "upper_mark_eV": -7.5}, "Sn 5s": {"electrons_per_atom": 1.3, "centre_eV": -7.72, "lower_mark_eV": -13.1, "upper_mark_eV": -5.5}, "Sn 5p": {"electrons_per_atom": 2.1, "centre_eV": null, "lower_mark_eV": null, "upper_mark_eV": -1.6}, "P 3p": {"electrons_per_atom": 3.0, "centre_eV": null, "lower_mark_eV": null, "upper_mark_eV": -3.3}, "Se 4p": {"electrons_per_atom": 4.6, "centre_eV": -1.79, "lower_mark_eV": -5.4, "upper_mark_eV": -0.3}}, "shares_within_0.3_eV_of_the_valence_band_top_percent": {"Se 4p": 97, "the rest": 3}, "shares_within_0.3_eV_of_the_conduction_band_bottom_percent": {"Se 4p": 57, "Sn 5s": 25, "Sn 5p": 3, "P 3p": 1, "the rest": 14}, "shares_of_the_highest_filled_state_percent": {"Se 4p": 97, "the rest": 2}, "shares_of_the_lowest_empty_state_percent": {"Se 4p": 54, "Sn 5s": 17, "Sn 5p": 1, "the rest": 27}}, "structure": {"cell": {"a": 7.445, "b": 9.86, "c": 12.356, "alpha": 80.39, "beta": 88.39, "gamma": 69.61}, "sites": [["Cs", "2i", 0.0616, 0.466, 0.303], ["Cs", "2i", 0.3294, 0.8787, 0.0971], ["Cs", "2i", 0.374, 0.8133, 0.4786], ["Sn", "2i", 0.4042, 0.5761, 0.8646], ["P", "2i", 0.2214, 0.0631, 0.7214], ["Se", "2i", 0.0272, 0.9299, 0.703], ["Se", "2i", 0.0682, 0.7737, 0.8727], ["Se", "2i", 0.1308, 0.1982, 0.5589], ["Se", "2i", 0.1439, 0.1762, 0.8601], ["Se", "2i", 0.316, 0.4064, 0.029], ["Se", "2i", 0.4685, 0.4791, 0.692], ["Se", "2i", 0.4868, 0.0933, 0.2636]], "relaxed_in": "r²SCAN+rVV10", "starting_structure": "a calculated one from the Materials Project"}, "ground_state": {"method": "r²SCAN+rVV10", "program": "our DFT code", "energy_above_hull_meV_per_atom": 0, "magnetic_order": "none"}, "notes_on_the_results": {"notes": ["Part of Sn 5p lies far down, among the s bands, which pull its lower mark down to −12.4 eV, and can pull its centre too, which comes out at −4.82 eV, so neither is given as a value.", "Part of P 3p lies far down, among the s bands, which pull its lower mark down to −12.3 eV, and can pull its centre too, which comes out at −6.21 eV, so neither is given as a value.", "The highest energy at which Cs 5p holds most of the states is −7.40 eV, and the next band begins 0.45 eV above that."]}, "run_times": {"this_property": ["Our DFT code, r²SCAN+rVV10 single point with density of states (24 atoms, 36 k-points, 240-point k-mesh for the density of states): 4.7 min on 16 vCPUs (Intel Xeon)."]}}